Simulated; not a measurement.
{"formula": "Sc3VO6", "space_group": "R-3", "property": "a calculation that gave no result", "of": {"calculation": "the electrons' response", "settings": {"functional": "hse06"}}, "method": {"name": "the electrons' response in HSE06, for the crystal as relaxed in r²SCAN+U (U = 1 eV on V)", "program": "dft"}, "notes": ["The remaining notes are on the crystal's structure and ground state.", "In our tests on oxides, the gap in r²SCAN with a U missed measured ones by 0.5 eV on average, and was about as often too wide as too narrow.", "r²SCAN+U can choose the wrong magnetic order, or give one to a crystal that really has none."], "caution": "The crystal's structure or ground state is in some doubt; see the notes after the results.", "structure": {"cell": {"a": 8.817, "c": 10.244}, "sites": [["Sc", "18f", 0.0427, 0.2678, 0.2046], ["V", "3a", 0, 0, 0], ["V", "3b", 0, 0, 0.5], ["O", "18f", 0.0243, 0.2101, 0.4002], ["O", "18f", 0.027, 0.1873, 0.8768]], "relaxed_in": "r²SCAN+U (U = 1 eV on V)", "starting_structure": "a calculated one from the Alexandria database"}, "ground_state": {"method": "r²SCAN+U", "program": "dft", "energy_above_hull_meV_per_atom": 3, "magnetic_order": "ferromagnetic", "kind_of_order_is_decided_in_this_method": false}, "notes_on_the_results": {"notes": ["It stopped with an error.", "The remaining notes are on the crystal's structure and ground state.", "The magnetic order is undecided, since the lowest states are too close to rank with confidence.", "The gap depends on the order: in r²SCAN+U and on the same k-points, another state, with opposed spins and no net moment, has a gap that is 0.17 eV wider."]}, "run_times": {"this_calculation": ["HSE06 single point (20 atoms, 54 k-points, spin-polarised): 3.5 min on 16 vCPUs (Intel Xeon).", "HSE06 DFPT permittivity and Born charges with their ground state, stopped by an error (20 atoms, 54 k-points, spin-polarised): 3.0 min on 16 vCPUs (AMD EPYC).", "Together these used 1.7 vCPU-hours."]}}